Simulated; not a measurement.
{"formula": "Ca6PtO8", "space_group": "Fm-3m", "property": "band gap", "method": {"name": "HSE06, without phonons or spin–orbit coupling, but for the values that name the coupling", "program": "dft", "known_error": "We have no test on such crystals, and in our tests on nine compounds of Pd, Pt or Ir without moments, none an oxide, fluoride or chloride, HSE06 missed the measured gap by 0.3 eV on average, either way."}, "notes": ["If this gap lies between the filled and the empty d levels of Pt, excitations within that shell can absorb light far below it.", "The change that spin–orbit coupling makes to the gap is from HSE06 made self-consistent with it."], "structure": {"cell": {"a": 9.444}, "sites": [["Ca", "24d", 0, 0.25, 0.25], ["Pt", "4a", 0, 0, 0], ["O", "8c", 0.25, 0.25, 0.25], ["O", "24e", 0.2206, 0, 0]], "relaxed_in": "r²SCAN", "starting_structure": "a guess, made by putting other elements into another crystal's structure, and relaxing or resizing it with learned potentials"}, "values": {"band_gap_eV": 3.59, "gap_type": "direct", "valence_top_at": "X", "conduction_bottom_at": "X", "least_direct_gap_eV": 3.59, "band_gap_with_spin_orbit_eV": 3.45, "least_direct_gap_with_spin_orbit_eV": 3.45}, "ground_state": {"method": "r²SCAN", "program": "dft", "energy_above_hull_meV_per_atom": 0, "band_gap_eV": 2.26, "band_gap_with_spin_orbit_eV": 2.11, "magnetic_order": "none"}, "run_times": {"this_property": ["HSE06 single point, 2 runs (15 atoms): 8 s (16 k-points) and 15 s (4×4×4 k-mesh) on 16 vCPUs (AMD EPYC).", "HSE06+SOC single point (15 atoms, 16 k-points): 48 s on 16 vCPUs (AMD EPYC).", "Together these used 19 vCPU-minutes."]}}